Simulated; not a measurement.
{"formula": "Co2NiPd6", "space_group": "C2/m", "property": "relaxed structure and formation energy", "method": {"name": "r²SCAN", "program": "dft", "known_error": "On magnetic metals in our tests, it missed measured formation enthalpies by 0.08 eV per atom and volumes by 2% on average. Its competing phases and elements may have used any of our builds. Put on one zero, their energies agreed within 0.13 meV per atom in nine of ten, but about one magnetic run in fifty ended in another state."}, "notes": ["A learned potential took the relaxation's first steps, and DFT finished it. No distortion of lower symmetry was looked for, except any that an order of spins or orbitals brings, so the crystal may be unstable against one.", "The hull is built from a list of measured and predicted phases of these elements, in the same method. Most of those were relaxed by a learned potential and then loosely by DFT, which in a few left the potential's cell as it was.", "In our tests the cohesive energies of 22 transition metals missed by 0.4 eV per atom on average, and a compound carries its elements' errors in proportion.", "The states at the Fermi level are averaged over about 0.1 eV.", "A label such as Pd1 counts that element's sites, in the structure's order.", "The formation energy is relative to ferromagnetic fcc Co (lower in r²SCAN than its usual form), ferromagnetic fcc Ni and fcc Pd (ferromagnetic in r²SCAN, unlike the real metal; the moments lower that metal by about 10 meV per Pd atom).", "r²SCAN puts the magnetic metals Cr, Fe and Co too low in energy beside many of their compounds, so one that has been made can seem unstable, most of all where that element is among its competing phases. In our tests, the formation energies of CoSb, Co₂P, Zr₂Co, HfCo₂, FeGe, FeSi and Cr₃Si lay about 0.1 to 0.2 eV per atom above measured ones, but those of Pt's alloys with Cr or Fe (CrPt₃, FePt, FePt₃ and Fe₃Pt) lay about as far below.", "r²SCAN can give a metal moments that are too large, or that the real one lacks, and can choose the wrong order."], "structure": {"cell": {"a": 10.87, "b": 3.882, "c": 6.156, "beta": 106.83}, "sites": [["Co", "4i", 0.4433, 0, 0.6538], ["Ni", "2a", 0, 0, 0], ["Pd", "4i", 0.1045, 0, 0.675], ["Pd", "4i", 0.2147, 0, 0.3314], ["Pd", "4i", 0.3453, 0, 0.9973]], "relaxed_in": "r²SCAN", "before_relaxation": {"source": "a calculated one from the Alexandria database", "space_group": "C2/m", "cell": {"a": 11.242, "b": 3.885, "c": 6.111, "beta": 107.69}, "sites": [["Co", "4i", 0.4449, 0, 0.6529], ["Ni", "2a", 0, 0, 0], ["Pd", "4i", 0.1051, 0, 0.6718], ["Pd", "4i", 0.2152, 0, 0.3324], ["Pd", "4i", 0.3449, 0, 0.9993]]}}, "values": {"formation_energy_eV_per_atom": -0.011, "energy_above_hull_meV_per_atom": 16, "cohesive_energy_eV_per_atom": 4.31, "band_gap_eV": 0.0, "states_at_fermi_level_per_eV_per_atom": 0.75, "unenhanced_sommerfeld_coefficient_mJ_per_K2_per_mol_of_atoms": 1.78, "density_g_per_cm3": 10.89, "volume_Å3_per_atom": 13.81, "magnetic_order": "ferromagnetic", "kind_of_order_is_decided_in_this_method": true, "net_moment_μB_per_formula_unit": 7.08, "dimensions_of_bonding": 3, "is_polar": false, "nearest_neighbours_Å": {"Co–Co": 2.54, "Ni–Pd": 2.56, "Co–Pd": 2.59}, "neighbours": {"Co": "1 Co at 2.54 Å, 9 Pd at 2.59 to 2.74 Å and 2 Ni at 2.82 Å [cuboctahedron]", "Ni": "8 Pd (4 at 2.56, 2 at 2.57 and 2 at 2.62 Å) and 4 Co at 2.82 Å [cuboctahedron]", "Pd1": "1 Ni at 2.57 Å, 4 Co (2 at 2.59 and 2 at 2.74 Å) and 7 Pd at 2.64 to 2.79 Å [cuboctahedron]", "Pd2": "3 Co (2 at 2.61 and 1 at 2.69 Å), 1 Ni at 2.62 Å and 8 Pd at 2.72 to 2.82 Å [cuboctahedron]", "Pd3": "2 Ni at 2.56 Å, 2 Co at 2.63 and 2.65 Å and 8 Pd at 2.74 to 2.85 Å [cuboctahedron]"}, "shortest_distances_of_other_pairs_Å": {"Ni–Ni": 3.88}, "lowest_mixture_of_other_formulas": [{"formula": "CoPd2", "space_group": "I4/mmm", "share_of_atoms": 0.6, "formation_energy_eV_per_atom": -0.025, "structure_is_from": "Alexandria"}, {"formula": "NiPd3", "space_group": "P4/mmm", "share_of_atoms": 0.356, "formation_energy_eV_per_atom": -0.023, "structure_is_by_analogy": true}, {"formula": "CoNi", "space_group": "Pmma", "share_of_atoms": 0.044, "formation_energy_eV_per_atom": -0.024, "structure_is_from": "our own calculations"}], "energy_above_that_mixture_meV_per_atom": 13}, "notes_on_the_results": {"notes": ["The crystal lies 16 meV per atom above another structure of this formula, one built by analogy with a form of Fe₂NiPd₆, in space group Fmmm. That structure has a formation energy of −0.027 eV per atom and 13.8 Å³ per atom, and is listed with 9 atoms in its primitive cell. On its own mesh of k-points, that structure's gap is zero in r²SCAN."]}, "run_times": {"relaxation_and_ground_state": ["The learned potential PET-OMat, first guess at the structure, which DFT may not use (9 atoms): 9 s on 4 vCPUs (AMD EPYC).", "r²SCAN single point, 2 runs (9 atoms): 14 s (360 k-points, light settings) and 36 s (72 k-points, spin-polarised) on 4 vCPUs.", "r²SCAN single point, 21 runs (spin-polarised): from 9 s (9 atoms, 420 k-points, light settings) to 14 min (18 atoms, 200 k-points, light settings) on 16 vCPUs, summing to 28 min.", "r²SCAN relaxation, 4 runs (spin-polarised, 5 steps): from 22 s (18 atoms, 150 k-points) to 1.9 min (18 atoms, 144 k-points) on 16 vCPUs, summing to 4.0 min.", "r²SCAN single point with band energies, 2 runs (9 atoms, 800 k-points, bands at 244 k-points, spin-polarised): 46 to 69 s each on 16 vCPUs.", "Together these used 9.1 vCPU-hours."]}}